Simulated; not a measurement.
{"material": "amorphous SiO₂/largely crystalline HfO₂ with an oxide layer of Tl, at 3.6×10¹⁴ cations/cm²", "family": "thinner and thicker dipole layers between amorphous silica and largely crystalline hafnia", "design": {"dopant": "Tl", "codopant": null, "share": 50, "cations": 4}, "added_cations_1e14_per_cm2": {"Tl": 3.63}, "method": "Learned potentials made this structure. NEP89 quenched the two films, and PET-MAD relaxed them, and then, with every mass set to 25 u, melted the middle of the stack at 5000 K, held it at 3200 K for 4.5 ps, cooled it to 1400 K in 9 ps and then to 100 K, and relaxed it. r²SCAN at 500 eV (PAW, Γ point, dipole correction) then relaxed it for up to 12 steps, towards 0.12 eV/Å. Atoms tagged 0 stayed where the potentials put them, and those tagged 2 moved as one body. The undoped stacks' and crystalline oxides' values were calculated beforehand in the DFT code, with the same PAW files. A threshold shift is the vacuum step of a blank, which is the same stack with a layer of HfO₂, less this stack's. The blank's layer has as many cations as this one. What HSE06 adds to the blank is taken from a blank with eight. No cell was tested for whether bonds still join the silica to the hafnia.", "check_against_measurements": "At this dose the method failed its check. With La, Al and Y, mean shifts from the blank were 0.165 V off, where predicting no shift gives 0.166, though the three came out in the measured order. From the stack with no layer, which wasn't the check's zero, they were 0.05 V off. The measured values were interpolated or scaled from other doses, and the other elements and quantities are unchecked at this one. No measured shift was compared for Tl.", "limits": "There is no silicon channel, gate metal or fixed charge, and the layer was put at the interface by hand. The potentials have no explicit long-range electrostatics. PET-MAD's energies favour large dipoles more than r²SCAN's do, so it probably exaggerates differences between layers. The slab's free faces can set its gap. The melt's height is fixed by an assumed volume for each oxide, which the added thickness mostly repeats.", "note": "This is one small glass. Its step scatters from glass to glass by 0.6 to 1.2 V, depending on the layer, so only the mean of many is a prediction. A state's shares are as the DFT code divides it among the atoms, and another division would give other shares.", "zero_of_the_shifts": "The blank only adds HfO₂ to HfO₂, which should shift nothing, yet its vacuum step lies 0.21 ± 0.05 V from that of the stack with no layer, for an unknown cause. So the zero of these shifts is unsure by about that much, and those from the blank were mostly more negative than the measured ones.", "threshold_shift_of_all_cells_V": {"mean": -0.675, "standard_error": 0.078, "cells": 127, "mean_from_the_stack_with_no_layer": -0.463}, "r2SCAN": {"vacuum_step_hafnia_less_silica_eV": -0.719, "slab_gap_eV": 3.876, "highest_filled_state_shares": {"O": 0.62, "Si": 0.0, "Hf": 0.04, "Tl": 0.33}, "lowest_empty_state_shares": {"O": 0.39, "Si": 0.02, "Hf": 0.14, "Tl": 0.45}, "threshold_shift_V": -0.983, "largest_force_left_eV_per_angstrom": 0.054, "dopants": {"Tl": {"effective_coordination_number": 3.94, "oxygen_bond_angstrom": 2.652, "share_of_its_oxygens_on_Si": 0.39, "share_of_its_oxygens_on_Hf": 0.72}}, "Si_O_Si_bridges": 46, "oxygens_on_one_Si": 4, "O_O_bonds": 0}, "structure_from_the_learned_potentials": {"cell_angstrom": [10.5, 10.5, 28.0], "elements": "O Si Si O O Si Si O O Si O O Si O O O O O Si O O O O O O O O O Si O O Si O O O Si Si O O O Si O O O Si O O Si O O Si Si Si O Si O O O O Si O O Si Si Si O Si Si O O O O O O Hf O Hf Hf O O O O Hf Hf O Hf O O O O O O Hf Hf O O Hf Hf O O Hf O O Hf Hf O O O O Hf Hf O O Hf O O Hf O O O O O Hf O O Hf O Hf O Hf O O O O Hf O O O Hf O O O O Hf Tl Tl Tl O O Tl", "tags": "011101000001011010001111010101010000000011110111101000111001010111011001112211222121221112221211221122122221111211211122121212111222221211221121111111", "positions_angstrom": [[0.079, 10.281, 7.789], [8.486, 3.909, 13.266], [7.124, 5.704, 10.98], [1.215, 3.628, 9.903], [1.404, 2.57, 7.585], [6.96, 3.242, 9.303], [5.028, 10.358, 7.153], [2.867, 2.865, 5.475], [10.083, 4.404, 7.809], [9.795, 4.608, 6.197], [2.537, 8.238, 8.557], [8.463, 2.901, 9.923], [1.362, 2.436, 5.964], [9.099, 8.85, 11.907], [4.517, 0.339, 11.113], [9.0, 10.304, 5.63], [7.833, 7.053, 10.482], [5.268, 10.115, 8.732], [1.043, 3.939, 8.385], [8.203, 4.44, 5.846], [8.705, 9.13, 9.253], [5.702, 6.143, 11.66], [0.449, 2.356, 11.76], [0.72, 8.804, 10.375], [4.459, 1.349, 6.85], [0.94, 9.751, 12.908], [0.972, 0.906, 5.573], [4.601, 8.198, 10.387], [0.024, 10.211, 6.151], [1.655, 4.673, 12.199], [4.045, 9.175, 6.62], [4.765, 1.929, 11.45], [6.815, 3.069, 7.629], [0.403, 8.743, 5.63], [2.076, 5.134, 7.99], [9.358, 0.05, 8.841], [3.682, 5.298, 8.212], [0.218, 3.483, 5.437], [10.279, 6.094, 5.747], [7.656, 1.917, 5.51], [4.388, 6.683, 10.89], [0.597, 7.159, 12.479], [7.983, 4.97, 12.12], [3.241, 2.634, 11.383], [0.621, 7.326, 6.37], [4.007, 5.558, 9.782], [5.318, 2.044, 12.971], [5.271, 9.675, 10.278], [6.749, 9.496, 10.921], [2.228, 7.192, 6.16], [0.224, 8.717, 11.961], [4.264, 2.882, 6.321], [7.805, 0.562, 6.375], [8.265, 0.832, 7.92], [9.417, 2.168, 11.056], [5.792, 2.494, 10.24], [6.822, 4.825, 9.654], [6.435, 10.212, 6.371], [4.238, 3.925, 7.578], [1.635, 6.211, 11.684], [4.31, 6.599, 7.458], [1.284, 6.363, 10.114], [3.308, 7.849, 7.168], [1.748, 3.262, 11.366], [1.145, 7.737, 9.231], [9.69, 0.781, 10.251], [7.058, 3.302, 6.058], [8.093, 8.632, 10.659], [3.155, 6.755, 11.944], [5.545, 3.432, 5.441], [0.199, 7.421, 7.955], [8.616, 2.445, 12.459], [4.38, 5.322, 16.651], [2.085, 6.888, 15.091], [4.145, 3.736, 21.038], [0.263, 3.739, 22.512], [3.276, 0.243, 17.302], [0.882, 5.26, 15.119], [5.56, 5.491, 20.555], [3.031, 5.486, 20.75], [2.705, 0.235, 22.56], [7.294, 3.673, 14.357], [6.808, 1.985, 22.138], [0.429, 5.535, 18.458], [8.282, 5.486, 20.75], [6.809, 8.984, 22.138], [1.581, 10.418, 18.36], [7.075, 2.519, 16.695], [2.132, 3.8, 15.121], [7.954, 7.234, 22.562], [5.514, 3.739, 22.51], [5.558, 1.989, 20.552], [2.939, 3.634, 17.004], [1.56, 8.984, 22.139], [9.576, 3.926, 18.935], [9.832, 4.456, 13.949], [1.559, 5.485, 22.14], [4.146, 7.236, 21.039], [9.543, 9.419, 16.744], [7.097, 5.587, 17.112], [1.559, 1.985, 22.138], [0.264, 0.239, 22.511], [4.641, 1.821, 16.441], [9.397, 3.736, 21.038], [9.396, 7.238, 21.038], [0.263, 7.24, 22.514], [0.309, 1.99, 20.554], [9.642, 2.154, 16.977], [6.899, 3.72, 18.851], [0.079, 8.954, 18.397], [5.546, 5.314, 18.38], [3.032, 8.985, 20.75], [9.938, 5.203, 16.661], [8.328, 3.996, 17.355], [7.955, 0.235, 22.561], [1.57, 3.61, 18.583], [8.411, 0.545, 16.836], [4.335, 3.63, 18.701], [2.704, 7.233, 22.562], [3.031, 1.988, 20.749], [3.626, 8.986, 16.492], [8.281, 8.986, 20.75], [6.161, 2.031, 14.867], [2.705, 3.735, 22.563], [9.62, 7.179, 18.933], [9.395, 0.237, 21.037], [4.356, 0.52, 18.878], [5.831, 2.012, 18.393], [9.609, 0.304, 18.931], [4.144, 0.237, 21.037], [5.513, 0.24, 22.511], [0.31, 5.49, 20.555], [8.282, 1.987, 20.748], [5.513, 7.239, 22.513], [3.097, 7.083, 16.952], [0.31, 8.989, 20.554], [1.892, 5.381, 17.053], [1.52, 7.523, 18.119], [6.81, 5.485, 22.139], [5.56, 8.989, 20.555], [4.322, 6.955, 18.74], [2.03, 1.796, 16.879], [7.955, 3.735, 22.562], [0.563, 1.837, 18.411], [6.712, 8.47, 18.411], [3.125, 8.878, 13.739], [6.192, 6.168, 14.893], [7.343, 0.533, 15.078], [6.985, 0.39, 18.184], [0.322, 1.195, 14.253]]}, "structure_after_r2SCAN": {"cell_angstrom": [10.5, 10.5, 28.0], "elements": "O Si Si O O Si Si O O Si O O Si O O O O O Si O O O O O O O O O Si O O Si O O O Si Si O O O Si O O O Si O O Si O O Si Si Si O Si O O O O Si O O Si Si Si O Si Si O O O O O O Hf O Hf Hf O O O O Hf Hf O Hf O O O O O O Hf Hf O O Hf Hf O O Hf O O Hf Hf O O O O Hf Hf O O Hf O O Hf O O O O O Hf O O Hf O Hf O Hf O O O O Hf O O O Hf O O O O Hf Tl Tl Tl O O Tl", "tags": "011101000001011010001111010101010000000011110111101000111001010111011001112211222121221112221211221122122221111211211122121212111222221211221121111111", "positions_angstrom": [[0.079, 10.281, 7.789], [8.287, 3.744, 13.197], [7.056, 5.708, 10.961], [1.112, 3.654, 9.907], [1.404, 2.57, 7.585], [6.918, 3.273, 9.287], [5.028, 10.358, 7.153], [2.867, 2.865, 5.475], [10.083, 4.404, 7.809], [9.795, 4.608, 6.197], [2.537, 8.238, 8.557], [8.41, 2.909, 9.9], [1.362, 2.436, 5.964], [9.086, 8.937, 11.905], [4.45, 0.356, 11.046], [9.0, 10.304, 5.63], [7.856, 7.047, 10.568], [5.268, 10.115, 8.732], [1.043, 3.939, 8.385], [8.203, 4.44, 5.846], [8.675, 9.139, 9.26], [5.644, 6.181, 11.624], [0.333, 2.397, 11.761], [0.69, 8.807, 10.355], [4.459, 1.349, 6.85], [1.002, 9.697, 12.888], [0.972, 0.906, 5.573], [4.524, 8.222, 10.384], [0.024, 10.211, 6.151], [1.587, 4.68, 12.198], [4.045, 9.175, 6.62], [4.656, 1.957, 11.338], [6.815, 3.069, 7.629], [0.403, 8.743, 5.63], [2.076, 5.134, 7.99], [9.358, 0.05, 8.841], [3.682, 5.298, 8.212], [0.218, 3.483, 5.437], [10.279, 6.094, 5.747], [7.656, 1.917, 5.51], [4.32, 6.705, 10.879], [0.471, 7.133, 12.41], [7.757, 4.828, 12.097], [3.126, 2.627, 11.29], [0.621, 7.326, 6.37], [3.975, 5.562, 9.778], [5.181, 2.105, 12.849], [5.233, 9.674, 10.272], [6.704, 9.48, 10.923], [2.228, 7.192, 6.16], [0.204, 8.72, 11.949], [4.264, 2.882, 6.321], [7.805, 0.562, 6.375], [8.265, 0.832, 7.92], [9.336, 2.149, 11.033], [5.705, 2.532, 10.163], [6.79, 4.869, 9.597], [6.435, 10.212, 6.371], [4.238, 3.925, 7.578], [1.574, 6.218, 11.68], [4.31, 6.599, 7.458], [1.282, 6.362, 10.096], [3.308, 7.849, 7.168], [1.645, 3.271, 11.36], [1.142, 7.739, 9.23], [9.696, 0.796, 10.223], [7.058, 3.302, 6.058], [8.073, 8.645, 10.679], [3.093, 6.76, 11.937], [5.545, 3.432, 5.441], [0.199, 7.421, 7.955], [8.442, 2.292, 12.388], [4.08, 5.086, 16.407], [1.924, 6.656, 14.823], [3.763, 3.511, 20.766], [-0.119, 3.514, 22.24], [2.936, 0.02, 17.059], [0.676, 5.076, 14.893], [5.178, 5.266, 20.283], [2.649, 5.261, 20.478], [2.323, 0.01, 22.288], [7.198, 3.49, 14.379], [6.426, 1.76, 21.866], [0.079, 5.324, 18.187], [7.9, 5.261, 20.478], [6.427, 8.76, 21.866], [1.228, 10.193, 18.089], [6.776, 2.243, 16.539], [1.854, 3.555, 14.888], [7.572, 7.009, 22.29], [5.132, 3.514, 22.238], [5.176, 1.764, 20.281], [2.632, 3.415, 16.789], [1.178, 8.758, 21.868], [9.221, 3.706, 18.652], [9.679, 4.299, 13.732], [1.177, 5.26, 21.868], [3.764, 7.011, 20.767], [9.188, 9.164, 16.477], [6.795, 5.386, 16.891], [1.177, 1.76, 21.866], [-0.118, 0.014, 22.239], [4.324, 1.597, 16.22], [9.015, 3.511, 20.766], [9.014, 7.012, 20.766], [-0.119, 7.015, 22.242], [-0.073, 1.765, 20.282], [9.335, 1.906, 16.689], [6.556, 3.507, 18.591], [-0.272, 8.719, 18.126], [5.228, 5.091, 18.133], [2.65, 8.76, 20.478], [9.638, 4.979, 16.39], [8.0, 3.787, 17.06], [7.573, 0.01, 22.289], [1.224, 3.391, 18.326], [8.08, 0.291, 16.648], [3.994, 3.407, 18.464], [2.322, 7.008, 22.291], [2.649, 1.763, 20.477], [3.322, 8.774, 16.252], [7.899, 8.762, 20.478], [5.904, 1.844, 14.74], [2.323, 3.51, 22.292], [9.264, 6.957, 18.66], [9.013, 0.012, 20.765], [3.99, 0.289, 18.629], [5.493, 1.777, 18.179], [9.246, 0.089, 18.644], [3.762, 0.012, 20.765], [5.131, 0.015, 22.239], [-0.072, 5.265, 20.284], [7.9, 1.762, 20.476], [5.131, 7.014, 22.242], [2.795, 6.865, 16.704], [-0.072, 8.764, 20.282], [1.596, 5.168, 16.824], [1.157, 7.314, 17.802], [6.428, 5.26, 21.868], [5.178, 8.764, 20.283], [3.974, 6.732, 18.488], [1.707, 1.584, 16.641], [7.573, 3.51, 22.29], [0.224, 1.621, 18.152], [6.31, 8.257, 18.157], [3.183, 8.908, 13.598], [5.965, 6.119, 14.726], [6.985, 0.285, 14.886], [6.629, 0.139, 17.985], [0.222, 1.222, 14.248]]}, "run_times": ["melt and quench of 2 cells with the learned potential PET-MAD, 64 runs (150 atoms): 1,851 to 4,333 s each on 4 vCPUs (AMD EPYC, Intel Xeon).", "r²SCAN relaxation, 127 runs (150 atoms): 107 to 1,980 s each on 16 vCPUs (AMD EPYC, Intel Xeon).", "HSE06 single point, 4 runs (150 atoms): 478 to 861 s each on 16 vCPUs (AMD EPYC, Intel Xeon)."]}